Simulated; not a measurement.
{"material": "amorphous Si₆₇Al₁₇Sr₁₆ oxide", "family": "silicate glasses and oxynitrides", "design": {"base": "Si", "second": "Al", "second_percent": 17, "third": "Sr", "third_percent": 16, "fourth": null, "fourth_percent": 0, "nitrogen": 0}, "nominal_atomic_percent": {"Al": 6.17, "O": 63.7, "Si": 24.32, "Sr": 5.81}, "method": "One cell of this glass, which learned potentials quenched from the melt and DFT then relaxed. One cell's values scatter about the glass's. Springs kept the hot anions from pairing. So fast a quench leaves more disorder than a real glass has, and the composition may really crystallise or unmix. VASP then calculated the cells in r²SCAN+rVV10 at one k-point, without spin. A cell counts as relaxed if no force is over 0.15 eV/Å. A learned potential proposes how the ions follow a strain or a field, and directions in which it slides are pinned. That can leave one cell's modulus a fifth too high. The moduli are Voigt's averages, an upper bound. Neighbours are counted within 1.32 times the cation's usual distance to its three nearest anions, and their means are over the cations. The mean bond length averages each kind of bond's median. The formation energy is from the elements' crystals and molecules, whose runs had their own cutoff and k-meshes, with no correction. The electrons' responses are plain r²SCAN's. The spectrum is of independent electrons on a finer mesh, with the empty bands raised by HSE06's shift. Tauc's line is fitted where α is 30,000 to 200,000 per cm, and no gap is given where it ends well below the cells' lowest transitions. The index is at 633 nm, from ε∞ in a finite field, with that spectrum's dispersion.", "check_against_measurements": {"summary": "Against measurements on dense films and bulk glasses of oxides and oxynitrides, this method's mean error, and its root-mean-square error in a change, were: density 1% low and 5% (45 cases); Young's modulus 18% low and 21% (29 cases); index 1% high and 3% (34 cases); dielectric constant κ 3% low and 37% (76 cases); Tauc gap 13% low and 23% (31 cases, and 1 with no value). Over amorphous materials of all sorts, they were 1% high and 2% for 50 bond lengths, and 1% high and 13% for 53 coordination numbers. No formation energy or thermal conductivity was compared.", "properties": {"density": {"bar": "met", "least_change_taken_as_resolved": "12%"}, "Young's modulus": {"bar": "missed, with an error in a change of 21% (23% among films), against a bar of 11% and 64% for predicting no change", "least_change_taken_as_resolved": "26%"}, "refractive index": {"bar": "missed, with an error in a change of 4.1% among films, against a bar of 3.5% and 19% for predicting no change", "least_change_taken_as_resolved": "7%"}, "dielectric constant κ": {"bar": "missed, with an error in a change of 37% (45% among films), against a bar of 15% and 90% for predicting no change", "least_change_taken_as_resolved": "57%"}, "Tauc gap": {"bar": "missed, with an error in a change of 23%, against a bar of 9% and 39% for predicting no change", "least_change_taken_as_resolved": "26%"}, "mean bond length": {"bar": "missed, with an error in a change of 2.7% among films, against a bar of 2% and 22% for predicting no change", "least_change_taken_as_resolved": "4%"}, "mean coordination number": {"bar": "missed, with an error in a change of 13% (15% among films), against a bar of 10% and 69% for predicting no change", "least_change_taken_as_resolved": "17%"}}}, "atoms_in_the_cell": {"Al": 6, "O": 63, "Si": 24, "Sr": 6}, "density_g_per_cm3": 2.62, "youngs_modulus_gpa": 45.951, "mean_coordination": 4.444, "mean_bond_length_angstrom": 1.905, "formation_energy_ev_per_atom": -3.074, "bulk_modulus_gpa": 24.5, "shear_modulus_gpa": 19.349, "failures": [], "structure_from_the_learned_potential": {"cubic_cell_side_angstrom": 11.539, "positions_angstrom": {"Al": [[1.222, 9.92, 4.886], [9.97, 9.272, 0.433], [7.769, 8.014, 3.906], [4.683, 7.356, 6.867], [1.873, 0.765, 6.357], [9.08, 3.601, 1.755]], "O": [[6.884, 4.621, 9.662], [6.898, 1.345, 7.53], [6.448, 9.361, 9.943], [11.009, 5.253, 7.241], [11.361, 10.693, 4.115], [8.369, 2.551, 2.948], [3.475, 0.783, 1.509], [2.856, 6.777, 3.772], [6.388, 0.806, 2.854], [2.173, 1.773, 4.928], [6.238, 7.002, 7.703], [11.033, 1.264, 2.81], [5.74, 11.213, 5.893], [7.674, 4.45, 7.076], [11.105, 9.207, 10.642], [5.462, 2.276, 5.41], [7.463, 6.08, 0.105], [2.697, 0.872, 10.434], [5.538, 4.23, 0.278], [2.51, 7.88, 1.482], [2.447, 1.38, 7.858], [0.465, 3.804, 5.179], [8.435, 10.093, 0.036], [8.995, 5.288, 2.095], [7.992, 0.251, 9.65], [3.923, 9.99, 9.327], [1.683, 5.954, 5.986], [2.983, 4.237, 4.446], [8.966, 11.424, 3.241], [4.327, 5.979, 5.847], [0.203, 0.896, 9.249], [10.728, 3.224, 1.177], [4.89, 8.77, 5.915], [7.355, 7.303, 2.418], [9.508, 0.752, 7.661], [7.31, 6.944, 5.28], [5.886, 11.363, 11.031], [0.987, 1.352, 0.714], [2.086, 10.366, 0.421], [0.408, 7.639, 3.078], [6.905, 9.508, 4.259], [2.449, 10.817, 5.71], [9.492, 8.337, 4.154], [8.605, 2.766, 8.987], [8.971, 7.162, 7.355], [10.797, 6.159, 4.857], [9.493, 7.651, 0.859], [10.721, 10.343, 1.568], [2.318, 9.388, 3.592], [0.181, 0.312, 6.624], [11.05, 7.4, 8.775], [10.599, 10.091, 8.237], [2.607, 8.07, 10.525], [3.637, 7.601, 8.237], [1.412, 9.226, 8.574], [0.202, 8.593, 5.521], [1.365, 3.087, 2.753], [7.832, 1.058, 5.121], [7.401, 9.158, 6.736], [4.467, 9.219, 0.23], [1.441, 3.139, 9.686], [9.353, 5.234, 9.106], [8.125, 3.431, 0.245]], "Si": [[10.967, 7.71, 4.389], [10.995, 0.141, 8.027], [2.335, 0.468, 0.439], [2.823, 8.943, 0.348], [8.06, 4.288, 8.575], [2.007, 7.932, 3.012], [1.733, 3.184, 4.335], [0.215, 5.278, 5.806], [2.857, 8.74, 9.057], [6.426, 1.177, 5.971], [7.377, 10.635, 10.579], [10.56, 11.256, 2.84], [0.296, 2.256, 1.864], [10.111, 6.293, 8.098], [2.964, 5.757, 5.01], [8.204, 1.284, 8.439], [6.184, 9.664, 5.686], [7.504, 7.483, 6.795], [7.008, 4.512, 11.333], [7.845, 1.089, 3.442], [8.402, 6.621, 1.399], [5.034, 10.057, 10.496], [1.788, 1.656, 9.287], [11.414, 8.956, 9.12]], "Sr": [[9.478, 10.449, 5.646], [5.503, 1.892, 0.915], [10.799, 3.335, 10.271], [5.562, 6.83, 10.126], [3.992, 0.086, 3.87], [6.354, 4.496, 5.159]]}}, "structure_relaxed_by_dft": {"cubic_cell_side_angstrom": 11.452, "positions_angstrom": {"Al": [[1.223, 9.813, 4.872], [9.917, 9.186, 0.449], [7.69, 8.0, 3.911], [4.646, 7.257, 6.783], [1.923, 0.749, 6.266], [8.933, 3.556, 1.762]], "O": [[6.806, 4.574, 9.589], [6.85, 1.395, 7.528], [6.47, 9.271, 9.875], [10.948, 5.174, 7.237], [11.256, 10.585, 4.152], [8.301, 2.535, 3.019], [3.419, 0.773, 1.499], [2.857, 6.729, 3.721], [6.313, 0.795, 2.808], [2.185, 1.701, 4.793], [6.156, 6.927, 7.695], [10.99, 1.215, 2.787], [5.631, 11.168, 5.941], [7.715, 4.438, 7.032], [11.035, 9.15, 10.56], [5.452, 2.338, 5.38], [7.362, 6.061, 0.108], [2.746, 0.875, 10.323], [5.335, 4.352, 0.21], [2.444, 7.78, 1.413], [2.521, 1.4, 7.739], [0.468, 3.707, 5.152], [8.411, 10.06, 0.111], [8.845, 5.24, 2.115], [7.994, 0.239, 9.589], [3.949, 9.883, 9.206], [1.693, 5.855, 5.922], [2.963, 4.175, 4.323], [8.893, 11.319, 3.211], [4.342, 5.882, 5.753], [0.27, 0.971, 9.152], [10.55, 3.158, 1.124], [4.829, 8.698, 5.87], [7.268, 7.306, 2.416], [9.467, 0.826, 7.583], [7.24, 6.933, 5.283], [5.855, 11.272, 10.956], [0.956, 1.365, 0.625], [2.052, 10.283, 0.355], [0.377, 7.523, 3.05], [6.866, 9.509, 4.298], [2.474, 10.682, 5.684], [9.415, 8.276, 4.164], [8.586, 2.776, 9.003], [8.912, 7.138, 7.336], [10.684, 6.062, 4.858], [9.437, 7.568, 0.86], [10.706, 10.205, 1.599], [2.266, 9.317, 3.513], [0.227, 0.348, 6.549], [11.035, 7.37, 8.675], [10.512, 10.075, 8.171], [2.587, 7.982, 10.38], [3.535, 7.497, 8.097], [1.412, 9.258, 8.486], [0.247, 8.462, 5.505], [1.299, 3.099, 2.671], [7.743, 0.986, 5.116], [7.309, 9.12, 6.78], [4.429, 9.113, 0.208], [1.583, 3.189, 9.573], [9.3, 5.241, 9.111], [7.842, 3.359, 0.356]], "Si": [[10.877, 7.611, 4.381], [10.948, 0.206, 7.949], [2.309, 0.465, 0.393], [2.782, 8.855, 0.296], [8.028, 4.282, 8.55], [1.968, 7.846, 2.954], [1.716, 3.125, 4.244], [0.219, 5.182, 5.783], [2.839, 8.683, 8.918], [6.35, 1.205, 5.98], [7.361, 10.552, 10.527], [10.491, 11.132, 2.851], [0.25, 2.23, 1.8], [10.057, 6.262, 8.059], [2.97, 5.674, 4.93], [8.174, 1.313, 8.412], [6.108, 9.63, 5.716], [7.425, 7.442, 6.816], [6.862, 4.522, 11.261], [7.761, 1.053, 3.44], [8.298, 6.59, 1.398], [5.044, 9.942, 10.396], [1.875, 1.691, 9.17], [11.341, 8.933, 9.033]], "Sr": [[9.369, 10.386, 5.66], [5.415, 1.928, 0.874], [10.855, 3.385, 10.145], [5.157, 6.548, 10.082], [3.986, 11.437, 3.789], [6.474, 4.481, 5.051]]}}, "run_times": ["melt and quench on the learned potential PET-MAD-S 1.6 (with VASP's single points, to correct its pressure), 6 runs (97 to 99 atoms): 6,977 to 10,172 s each on 4 vCPUs (AMD EPYC).", "r²SCAN+rVV10 relaxation in VASP, 6 runs (97 to 99 atoms): 392 to 991 s each on 16 vCPUs (AMD EPYC, Intel Xeon).", "r²SCAN response to a field in VASP, 4 runs (97 to 99 atoms): 930 to 2,664 s each on 16 vCPUs (AMD EPYC).", "r²SCAN response to a field in VASP (again, by damped steps, as the Born charges had missed their sum rule) (99 atoms): 2,904 s on 16 vCPUs (AMD EPYC).", "r²SCAN+rVV10 force constants in VASP, 4 runs (97 to 99 atoms): 258 to 625 s each on 16 vCPUs (AMD EPYC, Intel Xeon).", "r²SCAN+rVV10 elastic constants in VASP, 6 runs (97 to 99 atoms): 837 to 1,221 s each on 16 vCPUs (AMD EPYC).", "HSE06 levels in VASP, 4 runs (97 to 99 atoms): 143 to 216 s each on 16 vCPUs (AMD EPYC, Intel Xeon).", "r²SCAN optical spectrum in VASP, 4 runs (97 to 99 atoms): 229 to 742 s each on 16 vCPUs (AMD EPYC)."]}